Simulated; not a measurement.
{"formula": "Sc2RuGa8", "space_group": "P4/mmm", "property": "Mössbauer parameters", "of": {"nucleus": "99Ru"}, "method": {"name": "r²SCAN", "program": "dft", "known_error": "In our tests its isomer shifts missed 11 measured ones by 0.06 mm/s on average, of a range of 1.9."}, "notes": ["The parameters are for atoms at rest. Velocities are for the γ ray of 89.4 keV. The coupling is eQVzz, for the excited level's tabulated quadrupole moment Q of +231 mb (Stone, IAEA, INDC(NDS)-0833, 2021).", "The isomer shift is against Ru metal, from the density at the nucleus by a straight line that is fitted to the measured shifts of 11 sites. Four of those are complex ions, which we calculated in salts of our own choice. We haven't compared this nucleus's calculated couplings with measured ones."], "caution": "Some of these results are doubtful; see the notes after them.", "structure": {"cell": {"a": 4.136, "c": 10.842}, "sites": [["Sc", "2g", 0, 0, 0.3125], ["Ru", "1a", 0, 0, 0], ["Ga", "2e", 0, 0.5, 0.5], ["Ga", "2h", 0.5, 0.5, 0.3099], ["Ga", "4i", 0, 0.5, 0.128]], "relaxed_in": "r²SCAN", "starting_structure": "a calculated one from the Alexandria database"}, "values": {"sites": {"Ru": {"isomer_shift_mm_per_s": -0.35, "quadrupole_coupling_mm_per_s": -0.04}}}, "ground_state": {"method": "r²SCAN", "program": "dft", "energy_above_hull_meV_per_atom": 10, "magnetic_order": "none"}, "notes_on_the_results": {"notes": ["At Ru, a coarser mesh of k-points changes the quadrupole coupling by 0.02 mm/s.", "So its gradient, in 10²¹ V/m², isn't given as a value: Vzz = −0.50 along c and η = 0.", "By Löwdin's projections, Ru's d orbitals hold 7.64 electrons, and dxy + dx²−y² − (dxz + dyz)/2 − dz² is +0.08, with z along the axis of Vzz. These counts move charge from anions to cations, so they compare only between sites with like neighbours, and to about 0.03 electron. A positive imbalance makes Vzz more positive, but uneven p orbitals, which aren't counted, often outweigh it."]}, "run_times": {"this_property": ["r²SCAN single point with electric field gradients (11 atoms, 968 k-points): 10 s on 16 vCPUs (AMD EPYC).", "r²SCAN single point with electric field gradients (11 atoms, 486 k-points): 19 s on 4 vCPUs (AMD EPYC).", "r²SCAN single point (11 atoms, 486 k-points): 27 s on 4 vCPUs (AMD EPYC).", "Together these used 5.7 vCPU-minutes."]}}